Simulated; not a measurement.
{"formula": "MgRuB4", "space_group": "Pbam", "property": "electric field gradients and quadrupole couplings", "method": {"name": "r²SCAN", "program": "dft", "known_error": "In our tests on 74 crystals, 83 quadrupole couplings of various elements lay typically 10% from the measured ones, and within 25% four times in five, though small ones can be far off."}, "notes": ["The gradients are for atoms at rest. Vzz is the tensor's principal value of largest size. A coupling is the size of eQVzz/h, for the isotope's tabulated quadrupole moment Q (Stone, IAEA, INDC(NDS)-0833, 2021). A site's number counts its element's sites in the structure's order."], "caution": "Some of these results are doubtful; see the notes after them.", "structure": {"cell": {"a": 5.847, "b": 11.209, "c": 3.424}, "sites": [["Mg", "4g", 0.1272, 0.1503, 0], ["Ru", "4g", 0.1403, 0.4109, 0], ["B", "4h", 0.0187, 0.6958, 0.5], ["B", "4h", 0.1148, 0.5501, 0.5], ["B", "4h", 0.1326, 0.9712, 0.5], ["B", "4h", 0.2052, 0.8141, 0.5]], "relaxed_in": "r²SCAN", "starting_structure": "a calculated one from the Open Quantum Materials Database"}, "values": {"sites": {"Mg": {"Vzz_1e21_V_per_m2": -0.48, "asymmetry": 0.71, "isotope": "25Mg", "quadrupole_coupling_size_MHz": 2.31, "highest_NQR_line_MHz": 0.641}, "Ru": {"Vzz_1e21_V_per_m2": -1.2, "asymmetry": 0.54, "isotope": "101Ru", "quadrupole_coupling_size_MHz": 13.3, "highest_NQR_line_MHz": 3.8}, "B1": {"Vzz_1e21_V_per_m2": -1.32, "asymmetry": 0.74, "Vzz_axis": "at 14° to its shortest bond (to B)", "isotope": "11B", "quadrupole_coupling_size_MHz": 1.3, "highest_NQR_line_MHz": 0.706}, "B2": {"Vzz_1e21_V_per_m2": 0.88, "asymmetry": 0.17, "Vzz_axis": "along c", "isotope": "11B", "quadrupole_coupling_size_MHz": 0.866, "highest_NQR_line_MHz": 0.435}, "B3": {"Vzz_1e21_V_per_m2": -1.44, "asymmetry": 0.68, "Vzz_axis": "towards a neighbouring B", "isotope": "11B", "quadrupole_coupling_size_MHz": 1.41, "highest_NQR_line_MHz": 0.759}, "B4": {"Vzz_1e21_V_per_m2": -1.19, "asymmetry": 0.27, "Vzz_axis": "towards a neighbouring B", "isotope": "11B", "quadrupole_coupling_size_MHz": 1.17, "highest_NQR_line_MHz": 0.592}}}, "ground_state": {"method": "r²SCAN", "program": "dft", "energy_above_hull_meV_per_atom": 38, "magnetic_order": "none"}, "notes_on_the_results": {"notes": ["By Löwdin's projections, B1's p orbital along the axis of Vzz holds 0.97 electrons, and the two across it 0.87 each on average; B3's p orbital along the axis of Vzz holds 0.97 electrons, and the two across it 0.88 each on average; B4's p orbital along the axis of Vzz holds 0.94 electrons, and the two across it 0.89 each on average. These counts move charge from anions to cations, so they compare only between sites with like neighbours, and to about 0.03 electron. In our tests an imbalance of under 0.2 electron followed the gradient poorly.", "At Mg and Ru, a coarser mesh of k-points may change the gradient by up to a quarter, or by 0.04 × 10²¹ V/m² where it is small."]}, "run_times": {"this_property": ["r²SCAN single point with electric field gradients, 2 runs (24 atoms): 9 s (396 k-points) and 15 s (832 k-points) on 16 vCPUs (AMD EPYC).", "r²SCAN single point (24 atoms, 396 k-points): 16 s on 16 vCPUs (AMD EPYC).", "Together these used 11 vCPU-minutes."]}}